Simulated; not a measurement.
{"formula": "ScZrCoPt", "space_group": "F-43m", "property": "a calculation that gave no result", "of": {"calculation": "magnetocrystalline anisotropy", "settings": {"functional": "r2SCAN", "self-consistent": false}}, "method": {"name": "magnetocrystalline anisotropy, for the crystal as relaxed in r²SCAN", "program": "dft"}, "notes": ["The remaining notes are on the crystal's structure and ground state.", "r²SCAN puts the magnetic metals Cr, Fe and Co too low in energy beside many of their compounds, so one that has been made can seem unstable, most of all where that element is among its competing phases.", "A non-collinear magnetic order, of which none was calculated, may be lower.", "r²SCAN can give a metal moments that are too large, or that the real one lacks, and can choose the wrong order."], "caution": "The crystal's structure or ground state is in some doubt; see the notes after the results.", "structure": {"cell": {"a": 6.525}, "sites": [["Sc", "4a", 0, 0, 0], ["Zr", "4b", 0.5, 0.5, 0.5], ["Co", "4c", 0.25, 0.25, 0.25], ["Pt", "4d", 0.75, 0.75, 0.75]], "relaxed_in": "r²SCAN", "starting_structure": "a calculated one from the Alexandria database"}, "ground_state": {"method": "r²SCAN", "program": "dft", "energy_above_hull_meV_per_atom": 70, "magnetic_order": "antiferromagnetic"}, "notes_on_the_results": {"notes": ["The anisotropy is not settled, since the spins' response to spin–orbit coupling comes out unstable. An unstable response may be the method's fault, or the calculated collinear order may be no minimum.", "The remaining notes are on the crystal's structure and ground state.", "In its magnetic order, a distortion strains the crystal by up to 1.7%, which is averaged out in the structure that is given."]}, "run_times": {"this_calculation": ["r²SCAN single point with force-theorem magnetic anisotropy, stopped by an error, 3 runs (16 atoms, 147 k-points, spin-polarised): 82 s to 1.9 min each on 16 vCPUs, summing to 4.8 min."]}}